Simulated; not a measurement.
{"defect": "Si in place of Hf", "place": "4.1 Å into the amorphous HfO₂ from interface 2, the lower (001) face of Si under HfO₂", "stack": "HfO₂ on Si(001)", "series": ["Si on the Hf site of amorphous HfO₂ in a stack of HfO₂ on Si(001), by its depth at interface 2, the lower (001) face of Si under HfO₂"], "model": "The clean cell has 237 atoms and is 10.9 × 10.9 Å in the plane. It repeats 17 Å of Si and 14 Å of amorphous HfO₂, with no vacuum. The cell is a periodic stack of 17 Å of Si(001), at its own r²SCAN lattice in the plane, and 14 Å of amorphous HfO₂, of about 10.0 g/cm³. The channel's two faces have 24 Si–O and 4 Si–H bonds, and 2 Si–Si between their own atoms. The film has just enough oxygen to close every shell. The learned potentials NEP89 and PET-MAD melted the film and cooled it over about 160 ps, with restraints that kept the faces' chosen bonds, the layers and a small dipole, and kept it from crystallising. It was chosen from several such quenches for a clean gap and a weak field in the channel, in r²SCAN. r²SCAN made and undid 24 defects in it, to let it settle, and relaxed its atoms and its period. A real interface has many local structures, and this is only one model.", "method": "Plane-wave PAW DFT in our DFT code, with waves that fade out about a cutoff of 510 eV and end at 561, the one k-point (¼, ¼, ¼) and 0.01 eV of Gaussian smearing. The meta-GGA r²SCAN and the screened hybrid HSE06 each relaxed all the atoms, at a fixed lattice. The learned potential PET-MAD, which knows no charge, relaxed 86 starts near this site and proposed 22 forms. Rough neutral single points, and then the relaxed states' orbitals, suggested which charges could be stable with the Fermi level between about -1.6 and 2.7 eV on HSE06's scale below. No charge past ±4 was tried, nor past ±2 in a cell that differs from the clean one only by an O atom or an added H. r²SCAN relaxed the likeliest forms, and some that were built by rule, with the charge 0, −1 or −2. In each charge that it held, it also relaxed any new form among the lowest two that another learned potential found from those forms and 32 or more distortions. That search had two rounds, whose starts and forms are counted together, repeats included. The second had more and other distortions, and handed up to twice as many forms to r²SCAN. HSE06 relaxed the lowest of them and further starts, with the charge 0 or −1. Each charge's lowest state was then solved again, in every functional, with a free spin and a search for lower electronic states. A charge counts only if it stays at the defect. Its periodic images are removed by this study's own solution of Komsa and Pasquarello's model, with a Gaussian charge and a fitted dipole between layers of calculated permittivity, lined up at the far atoms. As a check, HSE06 relaxed each state again in a cell of twice the area, without that search. A layer's band edges are calculated apart, in the same functional on a k-mesh, and lined up by the potential at its inner atoms. They are the bulk material's, and lack a thin layer's confinement, though a monolayer's are those of the lone sheet. A crystal's have r²SCAN's shift from spin–orbit coupling, which nothing else has, and a glass's lie in the tails of its bands. No energy has vibrations or temperature.", "known_errors": "Against 10 measured levels of dangling bonds at Si and SiC under SiO₂, HSE06 was 0.58 eV off on average (28% of the gap). That failed our check, as it did no better between like cases than predicting no change. On Si its +1/0 levels were on average 0.31 eV too low (28%), and its 0/−1 levels 0.13 eV too high (12%). On SiC those of a C adatom over a second-layer C, which may not be the measured centre, were 2.01 eV too high (62%). Against 46 measured levels of main-group defects in bulk crystals, placed in the middle of such stacks' channels, HSE06 gave a value for 43, and was 0.13 eV off on average (7% of the gap). That missed our marks, but beat predicting no change between like cases. Against 24 measured levels of transition metals placed likewise, HSE06 was 0.18 eV off on average (13% of the gap). That passed our check. Against 9 measured levels in insulators, which are less surely assigned, HSE06 gave a value for 7, and was 0.54 eV off on average (8% of the insulator's calculated gap), mostly too low. That missed our marks, but beat predicting no change between like cases. Against 36 measured valence offsets at insulators, HSE06 was 0.73 eV off on average (36% of their size), mostly too low. That missed our marks, but beat predicting no change between like cases. HSE06's isotropic hyperfine couplings were a median of 22% from 9 measured ones. That missed our marks, but beat predicting no change between like cases. This stack's HSE06 barrier for holes from Si into amorphous HfO₂, as a mean over its interfaces, is 0.20 eV (8%) under the median of 6 laboratories' measurements, which span 0.6 eV. This stack's HSE06 barrier for electrons from the valence edge of Si into amorphous HfO₂, as a mean over its interfaces, is 0.07 eV (2%) under one laboratory's measurement. A 4×4 k-mesh moved r²SCAN's formation energies of seven defects by up to 0.03 eV (about 1%) in a stack on Si that is 12 Å wide, and a Si vacancy's by 0.18 eV (about 5%) in one of 11 Å. The search for forms had one round unless the method says two, and it can miss a lower one, above all in a glass. After one round, a harder search put some charge over 0.1 eV lower in r²SCAN in 18 of 70 random defects, by 0.55 eV on average (19% of those formation energies) and up to 1.3. After two, a third round did so in 8 of 50 others, by 0.47 eV on average (23% of those formation energies) and up to 1.0. A state with fewer than two unpaired electrons had our DFT code's light search for lower electronic states, and its standard one lowered none of 180 such states. In 139 defects, VASP's r²SCAN levels on the same structures differed by 0.02 eV on average (0.8% of the first layer's HSE06 gap).", "notes": ["In HSE06's charge 0 the atoms that have moved or rebonded reach nearly or right across the cell, so that form may need its own periodic images. ", "None of the other charges that were tried gave HSE06 a deep level in that range. This cell can't show a shallow level.", "The defect may have further levels in its own layer's wider gap, since a charge whose orbital lies in the bands of Si can't be kept on it here."], "conventions": "Edges, levels and orbitals count from each functional's own valence edge of Si, where that layer comes nearest to the defect. A formation energy has the Fermi level there, and exchanges atoms with Si and hcp Hf. A solid element has its r²SCAN structure, a dense k-mesh, and no spin unless it's Cr, Mn, Fe, Co or Ni. A hybrid's energy for a metal is a doubtful zero, as the program often warned there of an unstable state, and its search lowered Co and Ni by 0.1 to 0.3 eV an atom. Atoms keep their numbers in the clean stack. The near atoms' places count from the defect's centre, with z across the layers. Each is at its periodic image nearest that, so a bond may cross the cell's edge. An IAO charge is an atom's charge in our DFT code's intrinsic atomic orbitals.", "the_site_in_the_clean_stack_in_HSE06": {"atoms": [{"atom": "Hf212", "bonds_angstrom": ["O 2.075", "O 2.103", "O 2.105", "O 2.130", "O 2.207", "O 2.217", "O 2.231"], "iao_charge": 1.59}]}, "band_edges_eV": {"HSE06": {"Si": {"valence": 0.0, "conduction": 1.13}, "amorphous HfO₂": {"valence": -2.73, "conduction": 2.83}}, "HISS": {"Si": {"valence": 0.0, "conduction": 1.41}, "amorphous HfO₂": {"valence": -3.08, "conduction": 3.27}}, "TASK": {"Si": {"valence": 0.0, "conduction": 1.0}, "amorphous HfO₂": {"valence": -2.47, "conduction": 2.85}}, "r²SCAN": {"Si": {"valence": 0.0, "conduction": 0.76}, "amorphous HfO₂": {"valence": -2.2, "conduction": 2.24}}, "G₀W₀ from HSE06, in the bulk crystal, on HSE06's scale, with no like correction to the defect's levels": {"known_error": "G₀W₀'s edges aren't shown to be better than the hybrids'. It has no vertex terms or vibrations, its gap of Si is 1.41 eV, or 26% over the 1.12 measured at room temperature, and a start from r²SCAN made seven crystals' gaps 6 to 15% narrower.", "Si": {"valence": -0.55, "conduction": 0.86}}}, "lowest held charges as the Fermi level rises through the gap of Si": {"HSE06": ["0"], "HISS": ["0"], "TASK": ["0"], "r²SCAN": ["0"]}, "charge_states": [{"charge": "0", "formation_energy_eV": {"HSE06": 3.39, "HISS": 3.52, "r²SCAN": 3.61}, "in_HSE06": {"net_spin_moment_mu_B": 0, "atoms": [{"atom": "Si238", "bonds_angstrom": {"O155": 1.574, "O167": 1.651, "O216": 1.653, "O175": 1.668}, "bond_angles_degrees": [94.4, 106.0, 107.0, 107.1, 113.1, 124.9], "iao_charge": 1.75}, {"atom": "O123", "bonds_angstrom": {"Si5": 1.626, "Hf169": 2.037}, "bond_angles_degrees": [137.7], "iao_charge": -0.86, "iao_charge_in_the_clean_stack": -0.88}, {"atom": "Hf211", "bonds_angstrom": {"O181": 1.937, "O184": 1.991, "O131": 2.035, "O175": 2.079, "O202": 2.137}, "iao_charge": 1.58, "iao_charge_in_the_clean_stack": 1.56}, {"atom": "O155", "bonds_angstrom": {"Si238": 1.574, "Hf143": 2.039}, "bond_angles_degrees": [133.5], "iao_charge": -0.87, "iao_charge_in_the_clean_stack": -0.77}, {"atom": "Hf174", "bonds_angstrom": {"O121": 1.957, "O196": 1.972, "O187": 2.012, "O137": 2.126, "O134": 2.176}, "iao_charge": 1.63, "iao_charge_in_the_clean_stack": 1.63}, {"atom": "O158", "bonds_angstrom": {"Hf169": 1.97, "Hf147": 2.058, "Hf143": 2.56}, "bond_angles_degrees": [102.2, 119.1, 137.2], "iao_charge": -0.8, "iao_charge_in_the_clean_stack": -0.84}, {"atom": "Hf215", "bonds_angstrom": {"O161": 1.921, "O233": 1.963, "O151": 1.985, "O221": 2.01, "O128": 2.177}, "iao_charge": 1.54, "iao_charge_in_the_clean_stack": 1.61}, {"atom": "O196", "bonds_angstrom": {"Hf174": 1.972, "Hf165": 2.188, "Hf213": 2.27}, "bond_angles_degrees": [84.4, 128.1, 142.4], "iao_charge": -0.79, "iao_charge_in_the_clean_stack": -0.79}], "new_bonds_angstrom": {"O155–Si238": 1.57, "O167–Si238": 1.65, "O175–Si238": 1.67, "O196–Hf213": 2.27, "O216–Si238": 1.65}, "broken_bonds_angstrom": {"O123–Hf211": 3.08, "O155–Hf174": 3.67, "O158–Hf215": 3.29, "O196–Hf235": 3.63}, "largest_move_of_a_host_atom_angstrom": {"within 5 Å": 1.32, "beyond": 0.52}, "included_correction_for_periodic_images_eV": -0.04, "near_atoms_angstrom": {"Si238": [0.0, 0.0, 0.0], "O155": [0.21, 1.42, 0.65], "O167": [-1.49, -0.64, 0.3], "O216": [0.35, -0.38, -1.57], "O175": [0.8, -1.1, 0.96], "O231": [-0.82, 1.86, -2.09], "Hf213": [-0.71, -2.6, 1.18], "O222": [-0.25, -2.98, -0.97], "O161": [2.56, 1.87, -0.39], "Hf143": [1.85, 2.41, 1.34], "Hf170": [1.1, -2.2, -2.37], "Hf211": [2.63, -2.09, 1.07], "Hf190": [-0.39, 0.6, -3.46], "Hf223": [-3.42, -0.93, -0.21], "O184": [2.57, -2.4, -0.89], "O119": [-1.22, -1.84, 2.94], "O187": [-1.72, 3.36, -0.15], "O131": [3.89, -0.62, 0.44], "O202": [1.17, -3.62, 1.35], "O134": [0.43, 4.03, 1.47], "Hf165": [-2.09, -3.91, -1.14], "Hf215": [4.04, 2.19, -1.58], "O196": [-1.27, -4.75, 0.71], "Hf174": [-1.71, 4.41, 1.56], "O158": [4.36, 2.08, 1.7], "O221": [4.84, 0.38, -1.9], "O233": [3.07, 3.44, -2.75], "O137": [-3.69, 3.68, 1.32], "Hf169": [5.09, 0.25, 1.76], "O123": [4.21, -0.71, 3.33], "O181": [4.02, -3.17, 1.89], "O121": [-1.56, 4.41, 3.52], "O151": [5.44, 3.21, -0.61], "Hf147": [5.1, 3.98, 1.43], "O128": [5.24, 2.27, -3.39], "Si5": [4.68, -1.58, 4.63]}}, "higher_forms_without_the_electronic_search": {"r²SCAN": [{"eV_higher": 0.36, "net_spin_moment_mu_B": 0, "new_bonds_angstrom": {"O155–Si238": 1.59, "O161–Si238": 1.66, "O216–Si238": 1.63, "O231–Si238": 1.66}, "broken_bonds_angstrom": {"O123–Hf211": 3.19, "O155–Hf174": 3.47}}, {"eV_higher": 0.53, "net_spin_moment_mu_B": 0, "new_bonds_angstrom": {"O155–Si238": 1.57, "O167–Si238": 1.65, "O196–Hf213": 2.64, "O216–Si238": 1.65, "O231–Si238": 1.72}, "broken_bonds_angstrom": {"O123–Hf211": 3.09, "O155–Hf174": 3.65, "O158–Hf215": 3.2, "O196–Hf235": 3.54}}, {"eV_higher": 0.63, "net_spin_moment_mu_B": 0, "new_bonds_angstrom": {"O155–Si238": 1.57, "O167–Si238": 1.67, "O216–Si238": 1.66, "O231–Si238": 1.71}, "broken_bonds_angstrom": {"O155–Hf174": 3.53, "O158–Hf215": 3.4}}, {"eV_higher": 1.19, "net_spin_moment_mu_B": 0, "new_bonds_angstrom": {"O155–Si238": 1.73, "O161–Si238": 1.73, "O175–Si238": 1.87, "O216–Si238": 1.73, "O231–Si238": 1.83}}, {"eV_higher": 1.23, "net_spin_moment_mu_B": 0, "new_bonds_angstrom": {"O155–Si238": 1.75, "O161–Si238": 1.85, "O167–Si238": 2.03, "O175–Si238": 1.87, "O216–Si238": 1.76, "O231–Si238": 1.85}}]}}], "to_add_to_HSE06's_formation_energies_eV": {"with Hf from amorphous HfO₂ that is in equilibrium with the element O": -10.39}, "charges_tried_and_not_held": {"HSE06": {"−1": "an electron lay in the stack's own empty states, wholly or in part"}, "r²SCAN": {"−1": "an electron lay in the stack's own empty states, wholly or in part", "−2": "an electron lay in the stack's own empty states, wholly or in part"}}, "agreement_of_the_functionals": {"formation_energies_of_one_sign": "1 of 1"}, "run_times": ["r²SCAN relaxation in our DFT code, 13 runs (237 atoms): 120 to 801 s each on 16 vCPUs (AMD EPYC, Intel Xeon).", "search of the defect's forms with the learned potential PET-MAD, 2 runs (237 atoms): 391 to 466 s each on 16 vCPUs (AMD EPYC, Intel Xeon).", "r²SCAN single point with a search for lower states in our DFT code, 2 runs (237 atoms): 243 to 287 s each on 16 vCPUs (AMD EPYC).", "r²SCAN rough single points on the proposed forms in our DFT code, 6 runs (237 atoms): 84 to 189 s each on 16 vCPUs (AMD EPYC).", "relaxations with a learned potential, and not DFT, 2 runs (237 atoms): 4 to 12 s each on one shared H100.", "HSE06 relaxation in our DFT code (237 atoms): 712 s on 16 vCPUs (AMD EPYC).", "HSE06 single point with a search for lower states in our DFT code (237 atoms): 1,194 s on 32 vCPUs (AMD EPYC).", "HSE06 relaxation in our DFT code, 4 runs (237 to 474 atoms): 24 to 144 s each on one H200.", "HSE06 single point with a search for lower states in our DFT code (237 atoms): 57 s on one H200.", "HISS single point with a search for lower states in our DFT code (237 atoms): 81 s on one H200.", "HISS single point with a search for lower states in our DFT code (237 atoms): 1,365 s on 32 vCPUs (AMD EPYC).", "TASK single point with a search for lower states in our DFT code, 2 runs (237 atoms): 240 to 353 s each on 16 vCPUs (AMD EPYC)."]}